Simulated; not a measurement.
{"formula": "MnPt3", "space_group": "Cmmm", "property": "relaxed structure and formation energy", "method": {"name": "r²SCAN", "program": "our DFT code", "known_error": "On magnetic metals in our tests, it missed measured formation enthalpies by 0.08 eV per atom and volumes by 2% on average. Its competing phases and elements may have used any of our builds. Put on one zero, their energies agreed within 0.13 meV per atom in nine of ten, but about one magnetic run in fifty ended in another state."}, "notes": ["A learned potential took the relaxation's first steps, and DFT finished it. No distortion of lower symmetry was looked for, except any that an order of spins or orbitals brings, so the crystal may be unstable against one.", "The values with spin–orbit coupling rest on a further run, with no atom moved and the spins started along c. All the others leave it out. In our tests on six compounds, our DFT code and VASP differed by 0.01 eV per atom on average in the coupling's effect on the formation energy.", "The hull is built from a list of measured and predicted phases of these elements, in the same method. Most of those were relaxed by a learned potential and then loosely by DFT, which in a few left the potential's cell as it was.", "In our tests the cohesive energies of 22 transition metals missed by 0.4 eV per atom on average, and a compound carries its elements' errors in proportion.", "The states at the Fermi level are averaged over about 0.1 eV.", "A label such as Pt1 counts that element's sites, in the structure's order.", "The formation energy is relative to antiferromagnetic δ-Mn (lower in r²SCAN than its usual form) and fcc Pt.", "A non-collinear magnetic order, of which none was calculated, may be lower.", "r²SCAN can give a metal moments that are too large, or that the real one lacks, and can choose the wrong order."], "structure": {"cell": {"a": 5.554, "b": 7.694, "c": 2.818}, "sites": [["Mn", "2a", 0, 0, 0], ["Pt", "2b", 0.5, 0, 0], ["Pt", "4f", 0.25, 0.25, 0.5]], "relaxed_in": "r²SCAN", "before_relaxation": {"source": "a calculated one from the Alexandria database", "space_group": "Cmmm", "cell": {"a": 5.584, "b": 7.756, "c": 2.84}, "sites": [["Mn", "2a", 0, 0, 0], ["Pt", "2b", 0.5, 0, 0], ["Pt", "4f", 0.25, 0.25, 0.5]]}}, "values": {"formation_energy_eV_per_atom": -0.456, "energy_above_hull_meV_per_atom": 59, "cohesive_energy_eV_per_atom": 5.52, "band_gap_eV": 0.0, "states_at_fermi_level_per_eV_per_atom": 0.8, "unenhanced_sommerfeld_coefficient_mJ_per_K2_per_mol_of_atoms": 1.9, "density_g_per_cm3": 17.66, "volume_Å3_per_atom": 15.05, "magnetic_order": "antiferromagnetic", "kind_of_order_is_decided_in_this_method": true, "net_moment_μB_per_formula_unit": 0.0, "formation_energy_with_spin_orbit_eV_per_atom": -0.433, "band_gap_with_spin_orbit_eV": 0.0, "states_at_fermi_level_with_spin_orbit_per_eV_per_atom": 0.77, "dimensions_of_bonding": 3, "is_polar": false, "nearest_neighbours_Å": {"Mn–Pt": 2.76, "Pt–Pt": 2.76}, "neighbours": {"Mn": "10 Pt (8 at 2.76 and 2 at 2.78 Å) and 2 Mn at 2.82 Å [cuboctahedron]", "Pt1": "10 Pt (8 at 2.76 and 2 at 2.82 Å) and 2 Mn at 2.78 Å [cuboctahedron]", "Pt2": "4 Mn at 2.76 Å and 8 Pt (4 at 2.76, 2 at 2.78 and 2 at 2.82 Å) [cuboctahedron]"}, "lowest_mixture_of_other_formulas": [{"formula": "Mn3Pt7", "space_group": "C2/m", "share_of_atoms": 0.625, "formation_energy_eV_per_atom": -0.544, "structure_is_from": "Alexandria"}, {"formula": "MnPt5", "space_group": "Cmmm", "share_of_atoms": 0.375, "formation_energy_eV_per_atom": -0.357, "structure_is_from": "Alexandria"}], "energy_above_that_mixture_meV_per_atom": 18}, "measured": ["Measured on MnPt3 (Cu3Au type, Pm-3m): saturation moment per atom 1.03 μB (77 K).", "Measured on MnPt3 (Cu3Au type, Pm-3m): saturation moment per atom 1.01 μB (0 K, ordered state).", "Measured on MnPt3 (Pm-3m): volume 14.83 Å³/atom (diffraction).", "Measured on MnPt3 (Pm-3m): volume 14.80 Å³/atom (diffraction)."], "notes_on_the_results": {"notes": ["The crystal lies 59 meV per atom above another structure of this formula, a measured one (COD 1523341) in space group Pm-3m. That structure has a formation energy of −0.515 eV per atom and 14.9 Å³ per atom, and is listed with 4 atoms in its primitive cell. On its own mesh of k-points, that structure's gap is zero in r²SCAN."]}, "run_times": {"relaxation_and_ground_state": ["The learned potential PET-OMat, first guess at the structure, which DFT may not use (4 atoms): 10 s on 4 vCPUs (AMD EPYC).", "Our DFT code, r²SCAN single point, 11 runs (spin-polarised): from 5 s (4 atoms, 128 k-points) to 20 s (8 atoms, 288 k-points, light settings) on 4 vCPUs, summing to 2.2 min.", "Our DFT code, r²SCAN single point, 4 runs (spin-polarised): from 9 s (8 atoms, 810 k-points) to 22 s (16 atoms, 192 k-points, light settings) on 16 vCPUs, summing to 60 s.", "Our DFT code, r²SCAN relaxation, 5 runs (spin-polarised): from 6 s (4 atoms, 640 k-points, 5 steps) to 35 s (8 atoms, 810 k-points, 4 steps) on 16 vCPUs, summing to 83 s.", "Our DFT code, r²SCAN single point with band energies (8 atoms, 810 k-points, bands at 296 k-points, spin-polarised): 21 s on 16 vCPUs (Intel Xeon).", "Our DFT code, r²SCAN single point with density of states (8 atoms, 180 k-points, 1,440-point k-mesh for the density of states, spin-polarised): 10 s on 16 vCPUs (AMD EPYC).", "Our DFT code, r²SCAN+SOC single point with density of states (8 atoms, 180 k-points, 1,440-point k-mesh for the density of states): 30 s on 16 vCPUs (Intel Xeon).", "Together these used 64 vCPU-minutes."]}}